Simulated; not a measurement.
{"material": "amorphous Hf₀.₇Si₀.₃O₁.₄₅N₀.₃₆ on 4H-SiC", "family": "amorphous insulators on GaN and silicon carbide", "design": {"channel": "4H-SiC", "host": "Hf", "guest": "Si", "share": 0.3, "nitrogen": 0.2}, "what": "one periodic stack of amorphous Hf₀.₇Si₀.₃O₁.₄₅N₀.₃₆ and 4H-SiC(0001), with two interfaces", "formula": "Hf26C120H24N16O62Si131", "method": "Quenched from the melt with the learned potential PET-MAD, and partly relaxed in r²SCAN with the channel's inner planes held. The barriers use this stack's line-up, HSE06 edges for the channel, and dielectric-dependent PBE0 edges for the vibrating glass. The channel is two mirrored halves, whose backs are capped with hydrogen and face each other across a gap.", "check_against_measurements": {"summary": "Barriers for holes were compared with 18 photoemission values from three groups, mostly of simple oxides on GaN. A change of insulator within one group's values was 0.63 eV off, against 1.03 eV for predicting no change, but among the metal oxides alone it was hardly better than predicting no change. Barriers for electrons failed the same check (1.6 eV off, no better than no change), and oxynitrides, the interface's own dipole and the other properties are unchecked.", "properties": {"barrier for holes": {"bar": "missed, with an error in a change of 0.63 eV, where 0.5 was allowed and predicting no change gives 1.03", "least_change_taken_as_resolved": "0.65 eV"}}, "failed": {"barrier for electrons": "an error in a change of 1.63 eV, against a bar of 0.50 and 1.60 for predicting no change"}}, "known_limit": "Against 12 measured cases on GaN and SiC, ten of this method's conduction edges were within about 0.8 eV, as often high as low. MgO's was about 3 eV too low, and that of an oxide of Al and Ti 1.5 eV too high. So a change in the barrier for electrons between insulators was no better than predicting none.", "caveats": ["By our own rule, a cell is partly crystallised if its cations' strongest Bragg peak is over half a perfect crystal's. Glassy ones have 0.15 to 0.4 of it, and some lie between.", "The hybrid's gaps of these glasses can miss those of real films by about 2 eV either way. Silica's is 9.9 eV against a measured 8.9 (Afanas'ev and Stesmans, 2000), and MgO's barriers on GaN are 2.3 eV for holes and 0.1 for electrons, against a measured 1.2 and 2.8 (Supardan and colleagues, 2019)."], "against_photoemission": "This very pair wasn't compared. In the check's HfO₂ on 4H-SiC, the insulator's conduction edge over the channel's valence edge is 0.23 eV above one group's measured value, and the barrier for holes is 0.57 eV above one group's measured value. Nitrogen moves the valence edge, and this design may miss by another amount.", "quench_ps": 13.8, "partly_crystallised": false, "strongest_bragg_peak_of_the_cations": 0.248, "barriers_ev": {"electrons": 1.093, "holes": 1.04}, "r2scan_gap_at_one_k_point_ev": 2.106, "largest_force_left_ev_angstrom": 0.217, "structure_from_learned_potential": {"lattice_angstrom": [[9.228, 5.328, 0.0], [-9.228, 5.328, 0.0], [0.0, 0.0, 44.938]], "sites_fractional": [["Si", 0.0029, 0.5031, 0.6078], ["Si", 0.1687, 0.8332, 0.6075], ["Si", 0.0041, 0.0062, 0.6103], ["Si", 0.1656, 0.3329, 0.6101], ["Si", 0.333, 0.6671, 0.6089], ["Si", 0.3318, 0.1661, 0.6086], ["Si", 0.4996, 0.4991, 0.6089], ["Si", 0.6662, 0.8352, 0.6122], ["Si", 0.5005, 0.0009, 0.613], ["Si", 0.6603, 0.3327, 0.6081], ["Si", 0.8337, 0.6703, 0.6104], ["Si", 0.8348, 0.175, 0.6103], ["C", 0.1673, 0.6673, 0.5941], ["C", 0.335, 0.9993, 0.5959], ["C", 0.1666, 0.1684, 0.5949], ["C", 0.3333, 0.5008, 0.5963], ["C", 0.5008, 0.8353, 0.5972], ["C", 0.4983, 0.3338, 0.594], ["C", 0.6668, 0.6693, 0.5967], ["C", 0.8335, 0.0036, 0.5978], ["C", 0.6645, 0.1671, 0.5966], ["C", 0.8324, 0.5006, 0.5967], ["C", 0.0012, 0.8362, 0.5963], ["C", 0.0013, 0.3367, 0.5951], ["Si", 0.1669, 0.6667, 0.5528], ["Si", 0.3342, 0.9998, 0.5538], ["Si", 0.1664, 0.167, 0.5536], ["Si", 0.3332, 0.4998, 0.5539], ["Si", 0.5005, 0.8341, 0.5545], ["Si", 0.4995, 0.3332, 0.553], ["Si", 0.6666, 0.6675, 0.5542], ["Si", 0.8332, 0.0006, 0.5547], ["Si", 0.6657, 0.1661, 0.5541], ["Si", 0.8329, 0.5, 0.5538], ["Si", 0.0002, 0.8342, 0.5539], ["Si", 0.0002, 0.3337, 0.5535], ["C", 0.1667, 0.5, 0.5399], ["C", 0.3333, 0.8333, 0.5399], ["C", 0.1667, 1.0, 0.5399], ["C", 0.3333, 0.3333, 0.5399], ["C", 0.5, 0.6667, 0.5399], ["C", 0.5, 0.1667, 0.5399], ["C", 0.6667, 0.5, 0.5399], ["C", 0.8333, 0.8333, 0.5399], ["C", 0.6667, 1.0, 0.5399], ["C", 0.8333, 0.3333, 0.5399], ["C", 0.0, 0.6667, 0.5399], ["C", 0.0, 0.1667, 0.5399], ["Si", 0.1667, 0.5, 0.4978], ["Si", 0.3333, 0.8333, 0.4978], ["Si", 0.1667, 1.0, 0.4978], ["Si", 0.3333, 0.3333, 0.4978], ["Si", 0.5, 0.6667, 0.4978], ["Si", 0.5, 0.1667, 0.4978], ["Si", 0.6667, 0.5, 0.4978], ["Si", 0.8333, 0.8333, 0.4978], ["Si", 0.6667, 1.0, 0.4978], ["Si", 0.8333, 0.3333, 0.4978], ["Si", 0.0, 0.6667, 0.4978], ["Si", 0.0, 0.1667, 0.4978], ["C", 0.1667, 0.6667, 0.4837], ["C", 0.3333, 0.0, 0.4837], ["C", 0.1667, 0.1667, 0.4837], ["C", 0.3333, 0.5, 0.4837], ["C", 0.5, 0.8333, 0.4837], ["C", 0.5, 0.3333, 0.4837], ["C", 0.6667, 0.6667, 0.4837], ["C", 0.8333, 0.0, 0.4837], ["C", 0.6667, 0.1667, 0.4837], ["C", 0.8333, 0.5, 0.4837], ["C", 0.0, 0.8333, 0.4837], ["C", 0.0, 0.3333, 0.4837], ["Si", 0.1667, 0.6667, 0.4417], ["Si", 0.3333, 0.0, 0.4417], ["Si", 0.1667, 0.1667, 0.4417], ["Si", 0.3333, 0.5, 0.4417], ["Si", 0.5, 0.8333, 0.4417], ["Si", 0.5, 0.3333, 0.4417], ["Si", 0.6667, 0.6667, 0.4417], ["Si", 0.8333, 0.0, 0.4417], ["Si", 0.6667, 0.1667, 0.4417], ["Si", 0.8333, 0.5, 0.4417], ["Si", 0.0, 0.8333, 0.4417], ["Si", 0.0, 0.3333, 0.4417], ["C", 1.0, 0.5, 0.4279], ["C", 0.1667, 0.8333, 0.4279], ["C", 0.0, 0.0, 0.4279], ["C", 0.1667, 0.3333, 0.4279], ["C", 0.3333, 0.6667, 0.4279], ["C", 0.3333, 0.1667, 0.4279], ["C", 0.5, 0.5, 0.4279], ["C", 0.6667, 0.8333, 0.4279], ["C", 0.5, 1.0, 0.4279], ["C", 0.6667, 0.3333, 0.4279], ["C", 0.8333, 0.6667, 0.4279], ["C", 0.8333, 0.1667, 0.4279], ["Si", 1.0, 0.5, 0.3857], ["Si", 0.1667, 0.8333, 0.3857], ["Si", 0.0, 0.0, 0.3857], ["Si", 0.1667, 0.3333, 0.3857], ["Si", 0.3333, 0.6667, 0.3857], ["Si", 0.3333, 0.1667, 0.3857], ["Si", 0.5, 0.5, 0.3857], ["Si", 0.6667, 0.8333, 0.3857], ["Si", 0.5, 1.0, 0.3857], ["Si", 0.6667, 0.3333, 0.3857], ["Si", 0.8333, 0.6667, 0.3857], ["Si", 0.8333, 0.1667, 0.3857], ["C", 0.1667, 0.6667, 0.3717], ["C", 0.3333, 0.0, 0.3717], ["C", 0.1667, 0.1667, 0.3717], ["C", 0.3333, 0.5, 0.3717], ["C", 0.5, 0.8333, 0.3717], ["C", 0.5, 0.3333, 0.3717], ["C", 0.6667, 0.6667, 0.3717], ["C", 0.8333, 0.0, 0.3717], ["C", 0.6667, 0.1667, 0.3717], ["C", 0.8333, 0.5, 0.3717], ["C", 0.0, 0.8333, 0.3717], ["C", 0.0, 0.3333, 0.3717], ["H", 0.1667, 0.6667, 0.3479], ["H", 0.3333, 0.0, 0.3479], ["H", 0.1667, 0.1667, 0.3479], ["H", 0.3333, 0.5, 0.3479], ["H", 0.5, 0.8333, 0.3479], ["H", 0.5, 0.3333, 0.3479], ["H", 0.6667, 0.6667, 0.3479], ["H", 0.8333, 0.0, 0.3479], ["H", 0.6667, 0.1667, 0.3479], ["H", 0.8333, 0.5, 0.3479], ["H", 0.0, 0.8333, 0.3479], ["H", 0.0, 0.3333, 0.3479], ["Si", 0.9987, 0.5047, 0.0004], ["Si", 0.1671, 0.837, 0.9999], ["Si", 0.0021, 0.0013, 0.9991], ["Si", 0.1679, 0.336, 0.9999], ["Si", 0.3292, 0.667, 0.0004], ["Si", 0.3347, 0.1694, 0.9994], ["Si", 0.499, 0.5011, 0.9996], ["Si", 0.6624, 0.8323, 0.9986], ["Si", 0.4995, 0.0046, 0.9992], ["Si", 0.6686, 0.3404, 0.9984], ["Si", 0.8344, 0.6709, 0.0002], ["Si", 0.8327, 0.1686, 0.0077], ["C", 0.1654, 0.6697, 0.0144], ["C", 0.3334, 0.0033, 0.014], ["C", 0.1672, 0.1692, 0.0132], ["C", 0.3324, 0.5017, 0.0138], ["C", 0.4985, 0.8354, 0.013], ["C", 0.4999, 0.3349, 0.0138], ["C", 0.6653, 0.669, 0.0136], ["C", 0.8324, 0.9998, 0.0126], ["C", 0.6668, 0.1709, 0.0137], ["C", 0.8331, 0.503, 0.0141], ["C", 0.0011, 0.8366, 0.0141], ["C", 0.0009, 0.3358, 0.0139], ["Si", 0.1665, 0.6678, 0.0562], ["Si", 0.3331, 0.0005, 0.0559], ["Si", 0.1675, 0.1671, 0.0557], ["Si", 0.3336, 0.5003, 0.056], ["Si", 0.4993, 0.8331, 0.0556], ["Si", 0.5, 0.3337, 0.0557], ["Si", 0.6659, 0.6667, 0.0557], ["Si", 0.833, 0.9988, 0.0564], ["Si", 0.6659, 0.1676, 0.0566], ["Si", 0.833, 0.5009, 0.0559], ["Si", 0.0007, 0.8338, 0.056], ["Si", 0.0008, 0.3343, 0.0569], ["C", 0.1667, 0.5, 0.0699], ["C", 0.3333, 0.8333, 0.0699], ["C", 0.1667, 1.0, 0.0699], ["C", 0.3333, 0.3333, 0.0699], ["C", 0.5, 0.6667, 0.0699], ["C", 0.5, 0.1667, 0.0699], ["C", 0.6667, 0.5, 0.0699], ["C", 0.8333, 0.8333, 0.0699], ["C", 0.6667, 1.0, 0.0699], ["C", 0.8333, 0.3333, 0.0699], ["C", 0.0, 0.6667, 0.0699], ["C", 0.0, 0.1667, 0.0699], ["Si", 0.1667, 0.5, 0.1121], ["Si", 0.3333, 0.8333, 0.1121], ["Si", 0.1667, 1.0, 0.1121], ["Si", 0.3333, 0.3333, 0.1121], ["Si", 0.5, 0.6667, 0.1121], ["Si", 0.5, 0.1667, 0.1121], ["Si", 0.6667, 0.5, 0.1121], ["Si", 0.8333, 0.8333, 0.1121], ["Si", 0.6667, 1.0, 0.1121], ["Si", 0.8333, 0.3333, 0.1121], ["Si", 0.0, 0.6667, 0.1121], ["Si", 0.0, 0.1667, 0.1121], ["C", 0.1667, 0.6667, 0.1261], ["C", 0.3333, 0.0, 0.1261], ["C", 0.1667, 0.1667, 0.1261], ["C", 0.3333, 0.5, 0.1261], ["C", 0.5, 0.8333, 0.1261], ["C", 0.5, 0.3333, 0.1261], ["C", 0.6667, 0.6667, 0.1261], ["C", 0.8333, 0.0, 0.1261], ["C", 0.6667, 0.1667, 0.1261], ["C", 0.8333, 0.5, 0.1261], ["C", 0.0, 0.8333, 0.1261], ["C", 0.0, 0.3333, 0.1261], ["Si", 0.1667, 0.6667, 0.1681], ["Si", 0.3333, 0.0, 0.1681], ["Si", 0.1667, 0.1667, 0.1681], ["Si", 0.3333, 0.5, 0.1681], ["Si", 0.5, 0.8333, 0.1681], ["Si", 0.5, 0.3333, 0.1681], ["Si", 0.6667, 0.6667, 0.1681], ["Si", 0.8333, 0.0, 0.1681], ["Si", 0.6667, 0.1667, 0.1681], ["Si", 0.8333, 0.5, 0.1681], ["Si", 0.0, 0.8333, 0.1681], ["Si", 0.0, 0.3333, 0.1681], ["C", 1.0, 0.5, 0.182], ["C", 0.1667, 0.8333, 0.182], ["C", 0.0, 0.0, 0.182], ["C", 0.1667, 0.3333, 0.182], ["C", 0.3333, 0.6667, 0.182], ["C", 0.3333, 0.1667, 0.182], ["C", 0.5, 0.5, 0.182], ["C", 0.6667, 0.8333, 0.182], ["C", 0.5, 1.0, 0.182], ["C", 0.6667, 0.3333, 0.182], ["C", 0.8333, 0.6667, 0.182], ["C", 0.8333, 0.1667, 0.182], ["Si", 1.0, 0.5, 0.2241], ["Si", 0.1667, 0.8333, 0.2241], ["Si", 0.0, 0.0, 0.2241], ["Si", 0.1667, 0.3333, 0.2241], ["Si", 0.3333, 0.6667, 0.2241], ["Si", 0.3333, 0.1667, 0.2241], ["Si", 0.5, 0.5, 0.2241], ["Si", 0.6667, 0.8333, 0.2241], ["Si", 0.5, 1.0, 0.2241], ["Si", 0.6667, 0.3333, 0.2241], ["Si", 0.8333, 0.6667, 0.2241], ["Si", 0.8333, 0.1667, 0.2241], ["C", 0.1667, 0.6667, 0.2382], ["C", 0.3333, 0.0, 0.2382], ["C", 0.1667, 0.1667, 0.2382], ["C", 0.3333, 0.5, 0.2382], ["C", 0.5, 0.8333, 0.2382], ["C", 0.5, 0.3333, 0.2382], ["C", 0.6667, 0.6667, 0.2382], ["C", 0.8333, 0.0, 0.2382], ["C", 0.6667, 0.1667, 0.2382], ["C", 0.8333, 0.5, 0.2382], ["C", 0.0, 0.8333, 0.2382], ["C", 0.0, 0.3333, 0.2382], ["H", 0.1667, 0.6667, 0.262], ["H", 0.3333, 0.0, 0.262], ["H", 0.1667, 0.1667, 0.262], ["H", 0.3333, 0.5, 0.262], ["H", 0.5, 0.8333, 0.262], ["H", 0.5, 0.3333, 0.262], ["H", 0.6667, 0.6667, 0.262], ["H", 0.8333, 0.0, 0.262], ["H", 0.6667, 0.1667, 0.262], ["H", 0.8333, 0.5, 0.262], ["H", 0.0, 0.8333, 0.262], ["H", 0.0, 0.3333, 0.262], ["N", 0.8685, 0.9897, 0.853], ["O", 0.4775, 0.3343, 0.6946], ["Hf", 0.228, 0.9904, 0.8672], ["O", 0.8318, 0.6737, 0.9644], ["O", 0.0164, 0.0423, 0.7901], ["Hf", 0.839, 0.1305, 0.8829], ["O", 0.1714, 0.348, 0.963], ["Hf", 0.7202, 0.9649, 0.8172], ["O", 0.7452, 0.9601, 0.769], ["N", 0.9748, 0.4792, 0.7527], ["O", 0.7153, 0.301, 0.7643], ["O", 0.5671, 0.8496, 0.705], ["O", 0.3773, 0.2302, 0.7474], ["O", 0.8446, 0.2085, 0.646], ["Hf", 0.5207, 0.0174, 0.6949], ["O", 0.7846, 0.3173, 0.8645], ["O", 0.508, 0.0017, 0.6494], ["O", 0.9813, 0.3423, 0.6971], ["N", 0.6948, 0.2087, 0.7043], ["O", 0.3097, 0.8602, 0.8579], ["Hf", 0.4982, 0.5384, 0.8808], ["O", 0.1909, 0.6755, 0.913], ["Hf", 0.1243, 0.9718, 0.9321], ["O", 0.7977, 0.9697, 0.9115], ["N", 0.499, 0.0187, 0.962], ["O", 0.8758, 0.1759, 0.8105], ["Hf", 0.3541, 0.8445, 0.9375], ["N", 0.1773, 0.1598, 0.6992], ["Hf", 0.3562, 0.5742, 0.8131], ["Hf", 0.4936, 0.1639, 0.7681], ["N", 0.4679, 0.1737, 0.8575], ["Si", 0.6138, 0.1714, 0.8675], ["O", 0.3311, 0.1708, 0.9618], ["O", 0.7838, 0.7935, 0.8081], ["O", 0.838, 0.6772, 0.6461], ["Hf", 0.9742, 0.8239, 0.7892], ["O", 0.7247, 0.7206, 0.6941], ["Si", 0.1705, 0.6675, 0.6596], ["O", 0.1056, 0.8734, 0.8269], ["O", 0.8263, 0.5283, 0.6923], ["O", 0.0228, 0.2741, 0.8614], ["Hf", 0.3222, 0.3368, 0.9313], ["Hf", 0.1386, 0.4891, 0.9344], ["O", 0.1384, 0.787, 0.7725], ["O", 0.3079, 0.6638, 0.6453], ["O", 0.9677, 0.164, 0.7424], ["Si", 0.427, 0.2613, 0.8319], ["O", 0.3211, 0.9931, 0.9127], ["Hf", 0.1459, 0.6644, 0.7388], ["Hf", 0.8619, 0.269, 0.735], ["O", 0.9435, 0.3438, 0.9112], ["N", 0.0373, 0.8722, 0.8923], ["Hf", 0.0566, 0.1589, 0.8286], ["Si", 0.9162, 0.015, 0.7593], ["Hf", 0.2646, 0.6592, 0.8711], ["Si", 0.6988, 0.8529, 0.6842], ["O", 0.6623, 0.836, 0.9622], ["Si", 0.3416, 0.1965, 0.7124], ["O", 0.8641, 0.4491, 0.8111], ["Hf", 0.0107, 0.413, 0.8291], ["Hf", 0.5177, 0.1844, 0.9344], ["Hf", 0.8367, 0.811, 0.878], ["O", 0.176, 0.8471, 0.963], ["Si", 0.8938, 0.4386, 0.89], ["N", 0.1937, 0.6186, 0.8232], ["O", 0.5212, 0.6077, 0.7854], ["O", 0.641, 0.3345, 0.6459], ["O", 0.0212, 0.0196, 0.6467], ["O", 0.658, 0.0552, 0.8532], ["O", 0.1497, 0.3235, 0.6457], ["N", 0.3422, 0.1691, 0.6458], ["O", 0.7103, 0.6242, 0.8545], ["O", 0.5045, 0.9942, 0.7465], ["Hf", 0.6512, 0.5707, 0.8106], ["N", 0.4375, 0.6549, 0.8534], ["O", 0.1733, 0.8151, 0.645], ["O", 0.0316, 0.5311, 0.8679], ["O", 0.3128, 0.6626, 0.9636], ["O", 0.831, 0.5262, 0.9061], ["O", 0.1701, 0.3666, 0.8118], ["O", 0.019, 0.5267, 0.6456], ["O", 0.007, 0.8093, 0.6925], ["O", 0.5363, 0.3261, 0.8023], ["O", 0.1783, 0.6765, 0.6947], ["O", 0.4989, 0.4761, 0.645], ["Si", 0.6506, 0.8287, 0.9261], ["O", 0.246, 0.1615, 0.8375], ["Hf", 0.1719, 0.9896, 0.675], ["Hf", 0.2823, 0.8367, 0.8105], ["N", 0.6657, 0.6927, 0.9096], ["O", 0.4525, 0.4268, 0.8388], ["O", 0.4954, 0.4953, 0.9632], ["O", 0.5055, 0.827, 0.9145], ["O", 0.8362, 0.0106, 0.6899], ["Hf", 0.523, 0.8231, 0.7586], ["Hf", 0.8185, 0.3542, 0.6736], ["Hf", 0.6883, 0.5251, 0.9361], ["O", 0.6337, 0.1457, 0.9028], ["O", 0.8085, 0.5976, 0.7781], ["O", 0.1919, 0.1539, 0.9092], ["O", 0.0057, 0.9992, 0.9631], ["N", 0.5059, 0.3721, 0.9103], ["N", 0.3445, 0.0391, 0.7028], ["Hf", 0.0253, 0.1855, 0.6779], ["O", 0.3741, 0.0483, 0.8003], ["N", 0.2982, 0.4828, 0.905], ["O", 0.0077, 0.4989, 0.9648], ["O", 0.3157, 0.6643, 0.7534], ["Si", 0.8485, 0.6843, 0.6827], ["Si", 0.843, 0.4624, 0.7762], ["Si", 0.4792, 0.3252, 0.6589], ["N", 0.6631, 0.344, 0.9609], ["N", 0.4883, 0.8463, 0.8018], ["O", 0.9298, 0.879, 0.7487], ["O", 0.6595, 0.8318, 0.6484]]}, "structure_after_r2scan": {"lattice_angstrom": [[9.228, 5.328, 0.0], [-9.228, 5.328, 0.0], [0.0, 0.0, 44.938]], "sites_fractional": [["Si", 0.0031, 0.5007, 0.6081], ["Si", 0.1691, 0.8305, 0.6078], ["Si", 0.0053, 0.0034, 0.6104], ["Si", 0.166, 0.3308, 0.6101], ["Si", 0.3338, 0.6649, 0.6092], ["Si", 0.3328, 0.1642, 0.609], ["Si", 0.5003, 0.4971, 0.6092], ["Si", 0.6666, 0.8322, 0.6121], ["Si", 0.5007, 0.9983, 0.6131], ["Si", 0.6617, 0.3312, 0.6085], ["Si", 0.8341, 0.6674, 0.6104], ["Si", 0.8351, 0.1727, 0.6103], ["C", 0.1677, 0.6652, 0.5943], ["C", 0.3349, 0.9972, 0.5961], ["C", 0.1675, 0.1666, 0.595], ["C", 0.3341, 0.499, 0.5964], ["C", 0.5013, 0.8331, 0.5973], ["C", 0.4994, 0.3322, 0.5942], ["C", 0.6674, 0.667, 0.5967], ["C", 0.8343, 0.0014, 0.5981], ["C", 0.6647, 0.1652, 0.5968], ["C", 0.8331, 0.4988, 0.5967], ["C", 0.0017, 0.8335, 0.5965], ["C", 0.0016, 0.3348, 0.5952], ["Si", 0.1669, 0.6663, 0.553], ["Si", 0.334, 0.9994, 0.554], ["Si", 0.1666, 0.1667, 0.5537], ["Si", 0.3334, 0.4996, 0.5541], ["Si", 0.5004, 0.8336, 0.5546], ["Si", 0.4996, 0.3329, 0.5532], ["Si", 0.6666, 0.6669, 0.5543], ["Si", 0.8335, 0.0003, 0.5548], ["Si", 0.6656, 0.1657, 0.5543], ["Si", 0.833, 0.4995, 0.5539], ["Si", 0.0003, 0.8338, 0.554], ["Si", 0.0003, 0.3334, 0.5536], ["C", 0.1667, 0.5, 0.5399], ["C", 0.3333, 0.8333, 0.5399], ["C", 0.1667, 1.0, 0.5399], ["C", 0.3333, 0.3333, 0.5399], ["C", 0.5, 0.6667, 0.5399], ["C", 0.5, 0.1667, 0.5399], ["C", 0.6667, 0.5, 0.5399], ["C", 0.8333, 0.8333, 0.5399], ["C", 0.6667, 1.0, 0.5399], ["C", 0.8333, 0.3333, 0.5399], ["C", 0.0, 0.6667, 0.5399], ["C", 0.0, 0.1667, 0.5399], ["Si", 0.1667, 0.5, 0.4978], ["Si", 0.3333, 0.8333, 0.4978], ["Si", 0.1667, 1.0, 0.4978], ["Si", 0.3333, 0.3333, 0.4978], ["Si", 0.5, 0.6667, 0.4978], ["Si", 0.5, 0.1667, 0.4978], ["Si", 0.6667, 0.5, 0.4978], ["Si", 0.8333, 0.8333, 0.4978], ["Si", 0.6667, 1.0, 0.4978], ["Si", 0.8333, 0.3333, 0.4978], ["Si", 0.0, 0.6667, 0.4978], ["Si", 0.0, 0.1667, 0.4978], ["C", 0.1667, 0.6667, 0.4837], ["C", 0.3333, 0.0, 0.4837], ["C", 0.1667, 0.1667, 0.4837], ["C", 0.3333, 0.5, 0.4837], ["C", 0.5, 0.8333, 0.4837], ["C", 0.5, 0.3333, 0.4837], ["C", 0.6667, 0.6667, 0.4837], ["C", 0.8333, 0.0, 0.4837], ["C", 0.6667, 0.1667, 0.4837], ["C", 0.8333, 0.5, 0.4837], ["C", 0.0, 0.8333, 0.4837], ["C", 0.0, 0.3333, 0.4837], ["Si", 0.1667, 0.6667, 0.4417], ["Si", 0.3333, 0.0, 0.4417], ["Si", 0.1667, 0.1667, 0.4417], ["Si", 0.3333, 0.5, 0.4417], ["Si", 0.5, 0.8333, 0.4417], ["Si", 0.5, 0.3333, 0.4417], ["Si", 0.6667, 0.6667, 0.4417], ["Si", 0.8333, 0.0, 0.4417], ["Si", 0.6667, 0.1667, 0.4417], ["Si", 0.8333, 0.5, 0.4417], ["Si", 0.0, 0.8333, 0.4417], ["Si", 0.0, 0.3333, 0.4417], ["C", 1.0, 0.5, 0.4279], ["C", 0.1667, 0.8333, 0.4279], ["C", 0.0, 0.0, 0.4279], ["C", 0.1667, 0.3333, 0.4279], ["C", 0.3333, 0.6667, 0.4279], ["C", 0.3333, 0.1667, 0.4279], ["C", 0.5, 0.5, 0.4279], ["C", 0.6667, 0.8333, 0.4279], ["C", 0.5, 1.0, 0.4279], ["C", 0.6667, 0.3333, 0.4279], ["C", 0.8333, 0.6667, 0.4279], ["C", 0.8333, 0.1667, 0.4279], ["Si", 1.0, 0.5, 0.3857], ["Si", 0.1667, 0.8333, 0.3857], ["Si", 0.0, 0.0, 0.3857], ["Si", 0.1667, 0.3333, 0.3857], ["Si", 0.3333, 0.6667, 0.3857], ["Si", 0.3333, 0.1667, 0.3857], ["Si", 0.5, 0.5, 0.3857], ["Si", 0.6667, 0.8333, 0.3857], ["Si", 0.5, 1.0, 0.3857], ["Si", 0.6667, 0.3333, 0.3857], ["Si", 0.8333, 0.6667, 0.3857], ["Si", 0.8333, 0.1667, 0.3857], ["C", 0.1667, 0.6667, 0.3717], ["C", 0.3333, 0.0, 0.3717], ["C", 0.1667, 0.1667, 0.3717], ["C", 0.3333, 0.5, 0.3717], ["C", 0.5, 0.8333, 0.3717], ["C", 0.5, 0.3333, 0.3717], ["C", 0.6667, 0.6667, 0.3717], ["C", 0.8333, 0.0, 0.3717], ["C", 0.6667, 0.1667, 0.3717], ["C", 0.8333, 0.5, 0.3717], ["C", 0.0, 0.8333, 0.3717], ["C", 0.0, 0.3333, 0.3717], ["H", 0.1667, 0.6667, 0.3479], ["H", 0.3333, 0.0, 0.3479], ["H", 0.1667, 0.1667, 0.3479], ["H", 0.3333, 0.5, 0.3479], ["H", 0.5, 0.8333, 0.3479], ["H", 0.5, 0.3333, 0.3479], ["H", 0.6667, 0.6667, 0.3479], ["H", 0.8333, 0.0, 0.3479], ["H", 0.6667, 0.1667, 0.3479], ["H", 0.8333, 0.5, 0.3479], ["H", 0.0, 0.8333, 0.3479], ["H", 0.0, 0.3333, 0.3479], ["Si", 0.9976, 0.5021, 0.0005], ["Si", 0.166, 0.8347, 0.9995], ["Si", 0.0014, 0.9986, 0.9988], ["Si", 0.1671, 0.3339, 0.0003], ["Si", 0.3282, 0.6647, 0.0002], ["Si", 0.334, 0.1671, 0.9996], ["Si", 0.4993, 0.4993, 0.9995], ["Si", 0.6606, 0.8276, 0.9978], ["Si", 0.4979, 0.0008, 0.999], ["Si", 0.6677, 0.3378, 0.9984], ["Si", 0.8338, 0.6687, 0.0002], ["Si", 0.8316, 0.1664, 0.007], ["C", 0.1647, 0.6678, 0.0144], ["C", 0.3323, 0.0008, 0.0141], ["C", 0.1661, 0.1671, 0.0133], ["C", 0.3325, 0.5003, 0.0138], ["C", 0.4983, 0.8326, 0.0129], ["C", 0.4994, 0.3332, 0.0139], ["C", 0.6652, 0.667, 0.0137], ["C", 0.8309, 0.9971, 0.0121], ["C", 0.6658, 0.1683, 0.0136], ["C", 0.8325, 0.5011, 0.0142], ["C", 0.0002, 0.8342, 0.0141], ["C", 0.9998, 0.3334, 0.0141], ["Si", 0.1662, 0.6676, 0.0559], ["Si", 0.3328, 0.9998, 0.0557], ["Si", 0.1672, 0.1666, 0.0556], ["Si", 0.3337, 0.5, 0.0558], ["Si", 0.4992, 0.8325, 0.0553], ["Si", 0.5, 0.3335, 0.0556], ["Si", 0.6657, 0.6663, 0.0556], ["Si", 0.8326, 0.9985, 0.0561], ["Si", 0.6658, 0.1672, 0.0564], ["Si", 0.8329, 0.5005, 0.0558], ["Si", 0.0007, 0.8334, 0.0558], ["Si", 0.0004, 0.3337, 0.0568], ["C", 0.1667, 0.5, 0.0699], ["C", 0.3333, 0.8333, 0.0699], ["C", 0.1667, 1.0, 0.0699], ["C", 0.3333, 0.3333, 0.0699], ["C", 0.5, 0.6667, 0.0699], ["C", 0.5, 0.1667, 0.0699], ["C", 0.6667, 0.5, 0.0699], ["C", 0.8333, 0.8333, 0.0699], ["C", 0.6667, 1.0, 0.0699], ["C", 0.8333, 0.3333, 0.0699], ["C", 0.0, 0.6667, 0.0699], ["C", 0.0, 0.1667, 0.0699], ["Si", 0.1667, 0.5, 0.1121], ["Si", 0.3333, 0.8333, 0.1121], ["Si", 0.1667, 1.0, 0.1121], ["Si", 0.3333, 0.3333, 0.1121], ["Si", 0.5, 0.6667, 0.1121], ["Si", 0.5, 0.1667, 0.1121], ["Si", 0.6667, 0.5, 0.1121], ["Si", 0.8333, 0.8333, 0.1121], ["Si", 0.6667, 1.0, 0.1121], ["Si", 0.8333, 0.3333, 0.1121], ["Si", 0.0, 0.6667, 0.1121], ["Si", 0.0, 0.1667, 0.1121], ["C", 0.1667, 0.6667, 0.1261], ["C", 0.3333, 0.0, 0.1261], ["C", 0.1667, 0.1667, 0.1261], ["C", 0.3333, 0.5, 0.1261], ["C", 0.5, 0.8333, 0.1261], ["C", 0.5, 0.3333, 0.1261], ["C", 0.6667, 0.6667, 0.1261], ["C", 0.8333, 0.0, 0.1261], ["C", 0.6667, 0.1667, 0.1261], ["C", 0.8333, 0.5, 0.1261], ["C", 0.0, 0.8333, 0.1261], ["C", 0.0, 0.3333, 0.1261], ["Si", 0.1667, 0.6667, 0.1681], ["Si", 0.3333, 0.0, 0.1681], ["Si", 0.1667, 0.1667, 0.1681], ["Si", 0.3333, 0.5, 0.1681], ["Si", 0.5, 0.8333, 0.1681], ["Si", 0.5, 0.3333, 0.1681], ["Si", 0.6667, 0.6667, 0.1681], ["Si", 0.8333, 0.0, 0.1681], ["Si", 0.6667, 0.1667, 0.1681], ["Si", 0.8333, 0.5, 0.1681], ["Si", 0.0, 0.8333, 0.1681], ["Si", 0.0, 0.3333, 0.1681], ["C", 1.0, 0.5, 0.182], ["C", 0.1667, 0.8333, 0.182], ["C", 0.0, 0.0, 0.182], ["C", 0.1667, 0.3333, 0.182], ["C", 0.3333, 0.6667, 0.182], ["C", 0.3333, 0.1667, 0.182], ["C", 0.5, 0.5, 0.182], ["C", 0.6667, 0.8333, 0.182], ["C", 0.5, 1.0, 0.182], ["C", 0.6667, 0.3333, 0.182], ["C", 0.8333, 0.6667, 0.182], ["C", 0.8333, 0.1667, 0.182], ["Si", 1.0, 0.5, 0.2241], ["Si", 0.1667, 0.8333, 0.2241], ["Si", 0.0, 0.0, 0.2241], ["Si", 0.1667, 0.3333, 0.2241], ["Si", 0.3333, 0.6667, 0.2241], ["Si", 0.3333, 0.1667, 0.2241], ["Si", 0.5, 0.5, 0.2241], ["Si", 0.6667, 0.8333, 0.2241], ["Si", 0.5, 1.0, 0.2241], ["Si", 0.6667, 0.3333, 0.2241], ["Si", 0.8333, 0.6667, 0.2241], ["Si", 0.8333, 0.1667, 0.2241], ["C", 0.1667, 0.6667, 0.2382], ["C", 0.3333, 0.0, 0.2382], ["C", 0.1667, 0.1667, 0.2382], ["C", 0.3333, 0.5, 0.2382], ["C", 0.5, 0.8333, 0.2382], ["C", 0.5, 0.3333, 0.2382], ["C", 0.6667, 0.6667, 0.2382], ["C", 0.8333, 0.0, 0.2382], ["C", 0.6667, 0.1667, 0.2382], ["C", 0.8333, 0.5, 0.2382], ["C", 0.0, 0.8333, 0.2382], ["C", 0.0, 0.3333, 0.2382], ["H", 0.1667, 0.6667, 0.262], ["H", 0.3333, 0.0, 0.262], ["H", 0.1667, 0.1667, 0.262], ["H", 0.3333, 0.5, 0.262], ["H", 0.5, 0.8333, 0.262], ["H", 0.5, 0.3333, 0.262], ["H", 0.6667, 0.6667, 0.262], ["H", 0.8333, 0.0, 0.262], ["H", 0.6667, 0.1667, 0.262], ["H", 0.8333, 0.5, 0.262], ["H", 0.0, 0.8333, 0.262], ["H", 0.0, 0.3333, 0.262], ["N", 0.841, 0.9623, 0.8535], ["O", 0.4802, 0.3318, 0.695], ["Hf", 0.2284, 0.9633, 0.8655], ["O", 0.8312, 0.6693, 0.9643], ["O", 0.0062, 0.006, 0.7932], ["Hf", 0.8262, 0.1145, 0.8849], ["O", 0.1696, 0.3447, 0.9635], ["Hf", 0.7061, 0.962, 0.8193], ["O", 0.7408, 0.9145, 0.7736], ["N", 0.9742, 0.4461, 0.754], ["O", 0.7128, 0.2704, 0.7656], ["O", 0.5682, 0.8356, 0.7046], ["O", 0.3808, 0.2261, 0.7482], ["O", 0.8447, 0.2044, 0.6461], ["Hf", 0.5196, 0.0043, 0.6953], ["O", 0.7769, 0.3115, 0.8653], ["O", 0.5064, 0.9963, 0.6496], ["O", 0.9791, 0.3264, 0.6985], ["N", 0.6921, 0.1953, 0.7045], ["O", 0.3169, 0.8387, 0.8576], ["Hf", 0.5002, 0.5185, 0.8799], ["O", 0.1885, 0.6663, 0.9126], ["Hf", 0.113, 0.9598, 0.9304], ["O", 0.7926, 0.979, 0.9165], ["N", 0.4951, 0.0099, 0.9617], ["O", 0.8714, 0.1615, 0.8101], ["Hf", 0.3519, 0.8362, 0.9366], ["N", 0.1793, 0.1551, 0.6995], ["Hf", 0.3586, 0.5423, 0.8135], ["Hf", 0.4877, 0.1399, 0.7663], ["N", 0.4572, 0.1588, 0.8586], ["Si", 0.6085, 0.1673, 0.8685], ["O", 0.3336, 0.169, 0.9625], ["O", 0.8186, 0.7415, 0.8188], ["O", 0.8393, 0.67, 0.6461], ["Hf", 0.9797, 0.7898, 0.7895], ["O", 0.7281, 0.713, 0.694], ["Si", 0.1714, 0.6621, 0.6601], ["O", 0.1142, 0.8453, 0.8265], ["O", 0.8314, 0.5226, 0.6928], ["O", 0.0097, 0.2497, 0.862], ["Hf", 0.3194, 0.3325, 0.9321], ["Hf", 0.1332, 0.4824, 0.9347], ["O", 0.1399, 0.7505, 0.7723], ["O", 0.3088, 0.6597, 0.6455], ["O", 0.9513, 0.1262, 0.7449], ["Si", 0.4141, 0.2356, 0.8311], ["O", 0.3119, 0.9824, 0.9125], ["Hf", 0.1482, 0.6282, 0.7394], ["Hf", 0.8561, 0.2387, 0.7352], ["O", 0.938, 0.3342, 0.9117], ["N", 0.0329, 0.8663, 0.8888], ["Hf", 0.046, 0.1341, 0.8298], ["Si", 0.9106, 0.9809, 0.7622], ["Hf", 0.2693, 0.6364, 0.8719], ["Si", 0.7001, 0.8436, 0.6838], ["O", 0.6529, 0.8158, 0.9616], ["Si", 0.3448, 0.1949, 0.7132], ["O", 0.8629, 0.4351, 0.8115], ["Hf", 0.0092, 0.3939, 0.8294], ["Hf", 0.5134, 0.1791, 0.9352], ["Hf", 0.8352, 0.7735, 0.8689], ["O", 0.1733, 0.8419, 0.9627], ["Si", 0.8927, 0.4304, 0.89], ["N", 0.1985, 0.592, 0.8239], ["O", 0.5384, 0.5945, 0.7882], ["O", 0.6438, 0.3328, 0.6465], ["O", 0.0258, 0.0147, 0.6468], ["O", 0.649, 0.0511, 0.8533], ["O", 0.1505, 0.3201, 0.6457], ["N", 0.3452, 0.1669, 0.6462], ["O", 0.6887, 0.5566, 0.8566], ["O", 0.51, 0.9734, 0.746], ["Hf", 0.654, 0.5318, 0.8112], ["N", 0.4428, 0.6367, 0.853], ["O", 0.1755, 0.8109, 0.6455], ["O", 0.0316, 0.5152, 0.8678], ["O", 0.3099, 0.6589, 0.9637], ["O", 0.8377, 0.5242, 0.9066], ["O", 0.1624, 0.3372, 0.8128], ["O", 0.0202, 0.522, 0.646], ["O", 0.0103, 0.8059, 0.6917], ["O", 0.531, 0.2951, 0.8028], ["O", 0.1796, 0.6674, 0.6953], ["O", 0.4997, 0.4729, 0.6453], ["Si", 0.6522, 0.8211, 0.9249], ["O", 0.2346, 0.1312, 0.8362], ["Hf", 0.1785, 0.986, 0.6757], ["Hf", 0.2859, 0.8093, 0.8105], ["N", 0.6741, 0.6912, 0.906], ["O", 0.4346, 0.3995, 0.8367], ["O", 0.4978, 0.4934, 0.9631], ["O", 0.5017, 0.8133, 0.9139], ["O", 0.8368, 0.003, 0.6893], ["Hf", 0.5257, 0.7995, 0.7588], ["Hf", 0.8186, 0.3448, 0.6747], ["Hf", 0.692, 0.5222, 0.9359], ["O", 0.628, 0.1364, 0.9033], ["O", 0.8023, 0.566, 0.7755], ["O", 0.1789, 0.149, 0.9124], ["O", 0.0041, 0.9919, 0.9631], ["N", 0.5033, 0.3615, 0.9115], ["N", 0.3497, 0.037, 0.7044], ["Hf", 0.0275, 0.1774, 0.6771], ["O", 0.3693, 0.0208, 0.7981], ["N", 0.2937, 0.4754, 0.905], ["O", 0.0036, 0.4931, 0.9651], ["O", 0.3207, 0.6328, 0.7537], ["Si", 0.8524, 0.6777, 0.6825], ["Si", 0.8406, 0.4344, 0.7761], ["Si", 0.4821, 0.3231, 0.6593], ["N", 0.6627, 0.3399, 0.9608], ["N", 0.4883, 0.8272, 0.8015], ["O", 0.9306, 0.8502, 0.7504], ["O", 0.6592, 0.8242, 0.6483]]}, "definitions": "The barrier for holes is the channel's valence edge less the insulator's, and that for electrons is the insulator's conduction edge less the channel's. By our own rule, the glass's valence edge passes over one filled level for every 20 anions, which in oxides usually puts it 0.2 to 0.7 eV under the highest, and with nitrogen can put it further. Its conduction edge passes over up to as many empty levels that are spread over fewer than ten atoms.", "run_times": ["r²SCAN and HSE06 on the channel's crystal (8 atoms): 8 s on 16 vCPUs (Intel Xeon).", "melt, quench and vibrations of the glass with PET-MAD, 6 runs (104 atoms): 2,120 to 2,513 s each on 4 vCPUs (AMD EPYC).", "r²SCAN relaxation of the glass in the DFT code, 6 runs (104 atoms): 270 to 1,382 s each on 16 vCPUs (Intel Xeon).", "levels of the glass in the DFT code, once with HSE06 and twice with dielectric-dependent PBE0, 6 runs (104 atoms): 652 to 1,276 s each on 16 vCPUs (Intel Xeon).", "melt and quench of the insulator on the channel with PET-MAD, 10 runs (283 atoms): 1,268 to 1,896 s each on 16 vCPUs (AMD EPYC).", "r²SCAN relaxation of the stack in the DFT code, 10 runs (379 atoms): 259 to 612 s each on 16 vCPUs (Intel Xeon)."]}